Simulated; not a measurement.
{"guest": "Mg", "face": "NiAl(110)", "about": "Mg in place of Al, from the face inwards. That bears on whether it gathers at the face of a growing film of NiAl, or is buried in it. The face was cut from the crystal with a = 2.88 Å, with Al and Ni outermost.", "method": "Plane-wave PAW DFT in VASP 6.6.1, with its usual datasets at 450 eV. rev-vdW-DF2 made the structures, from the proposals of the learned potential PET-MAD. RPBE, BEEF-vdW and r²SCAN+rVV10 are single points on those, with all lengths scaled to each one's own lattice. The face is an ideal one, in a small cell with no other defect, and energies are electronic unless they say otherwise. The slab is Al36Ni36, 10.3 Å thick with its lowest 24 atoms held, in a cell of 0.70 nm² by 23.7 Å. Its k-mesh is 3×3 for structures and 4×4 shifted for energies, which are extrapolated from a Gaussian smearing of 0.2 eV, and have a dipole correction. The slab's runs have no spin, and each state was tested for a magnet from one start in rev-vdW-DF2. Against rev-vdW-DF2's, lengths are +1.3% in RPBE, +0.7% in BEEF-vdW, -0.7% in r²SCAN+rVV10. The guest is counted from solid Mg, and the atom that it replaces from solid Al, which needn't be in equilibrium with this compound.", "search": "One Al atom was replaced in each of 3 of its planes. At each site, PET-MAD relaxed 32 starts up to 1.5 Å off the site, and DFT the lowest one or two that stayed within 2.4 Å of it and left the other atoms on theirs. Any structure in which whole planes of the film had slid was set aside, even if lower, since these values are for the unfaulted film. The guest may be lower between the atoms, on top of the face, or where a neighbour has filled the site, none of which is sought here, and nor is any barrier.", "known_errors": ["Our check against measurements, mostly quoted ones, had only lone atoms in pure metals, with no halogen and only two on a lattice site. It added the interstitials' zero-point energies. For the deepest H's energy against the enthalpy of solution in the bulk, in 14 cases (H), rev-vdW-DF2 was off by a mean 0.11 eV (24% of their mean size), and by 21% in the changes between them, which met our mark. The first figure is 42% in RPBE, 52% in BEEF-vdW and 23% in r²SCAN+rVV10. For the face's state against the deepest, beside the enthalpy of segregation, in 15 cases (C, S, Si and H), rev-vdW-DF2 was off by a mean 0.29 eV (23% of their mean size), and by 56% in the changes between them, which missed our mark. The first figure is 25% in RPBE, 25% in BEEF-vdW and 30% in r²SCAN+rVV10. Those on a lattice site were off by 0.70 eV (50%) and 0.75 eV (79%), against measurements that we had marked beforehand as weak.", "In random samples, the differences between a case's states and tops moved by a mean 0.01 eV (1% of their mean size) and at most 0.10 eV, in 174 cases, with two more k-points each way in rev-vdW-DF2. Lone atoms' formation energies then moved by a mean 0.01 eV (1% of their mean size) and at most 0.14 eV, in 171 cases. The Bader charges' grid wasn't tested.", "Our DFT code, a second code with its own datasets, differed on the energies between states and tops by a mean 0.02 eV (1% of their mean size) and at most 0.14 eV, in 122 cases, and in r²SCAN+rVV10 by a mean 0.02 eV (1% of their mean size) and at most 0.15 eV, in 122 cases. It didn't repeat the formation energies.", "On lattice sites, a larger slab moved those differences in rev-vdW-DF2 by a mean 0.11 eV (13% of their mean size) and at most 0.53 eV, in 18 cases, and the formation energies by a mean 0.09 eV (5% of their mean size) and at most 0.59 eV, in 20 cases.", "Between the atoms, a larger slab moved those differences in rev-vdW-DF2 by a mean 0.08 eV (4% of their mean size) and at most 0.37 eV, in 9 cases, and the formation energies by a mean 0.05 eV (4% of their mean size) and at most 0.20 eV, in 9 cases.", "With three times the starts, on the same potential, 1 of 119 states and 1 of 15 tops were new or over 0.05 eV lower."], "sites": [{"site_under_the_outermost_atoms_Å": 0.0, "the_guest_lies": "in the site", "formation_energy_eV": {"rev-vdW-DF2": 0.34, "RPBE": 0.38, "BEEF-vdW": 0.34, "r²SCAN+rVV10": 0.47, "range": "0.13 eV, 34% of their mean size", "signs": "agree"}, "energy_over_that_at_4.2_Å_eV": {"rev-vdW-DF2": -0.52, "RPBE": -0.5, "BEEF-vdW": -0.53, "r²SCAN+rVV10": -0.58, "range": "0.08 eV, 15% of their mean size", "signs": "agree"}, "in_rev-vdW-DF2": {"move_off_the_site_Å": 0.31, "height_over_the_clean_face's_outermost_atoms_Å": 0.31, "nearest_neighbours_Å": {"Ni": [2.63, 2.63, 2.65, 2.65, 2.83, 2.83], "Al": [2.92, 2.92, 3.13, 3.13]}, "bader_charge_e": 1.41, "largest_move_of_a_film_atom_Å": 0.12, "it_and_its_neighbours_Å": "Mg 0.00 0.00 0.31; Ni -1.44 -2.14 -0.22; Ni 1.44 2.14 -0.21; Ni -2.48 0.76 -0.21; Ni 2.48 -0.76 -0.21; Ni 0.48 -1.36 -2.13; Ni -0.48 1.36 -2.13; Al -0.97 2.74 -0.02; Al 0.97 -2.74 -0.02; Al 1.91 0.67 -2.08; Al -1.91 -0.67 -2.08"}}, {"site_under_the_outermost_atoms_Å": 2.1, "the_guest_lies": "in the site", "formation_energy_eV": {"rev-vdW-DF2": 0.98, "RPBE": 0.99, "BEEF-vdW": 0.97, "r²SCAN+rVV10": 1.18, "range": "0.21 eV, 20% of their mean size", "signs": "agree"}, "energy_over_that_at_4.2_Å_eV": {"rev-vdW-DF2": 0.13, "RPBE": 0.11, "BEEF-vdW": 0.1, "r²SCAN+rVV10": 0.13, "range": "0.03 eV, 26% of their mean size", "signs": "agree"}, "in_rev-vdW-DF2": {"move_off_the_site_Å": 0.02, "height_over_the_clean_face's_outermost_atoms_Å": -2.1, "nearest_neighbours_Å": {"Ni": [2.49, 2.49, 2.55, 2.55, 2.56, 2.56, 2.57, 2.57], "Al": [2.87, 2.87, 2.88, 2.88, 2.91, 2.91]}, "bader_charge_e": 1.5, "largest_move_of_a_film_atom_Å": 0.11, "it_and_its_neighbours_Å": "Mg 0.00 0.00 -2.10; Ni -0.50 1.41 -0.11; Ni 0.50 -1.41 -0.11; Ni -1.46 -2.09 -2.14; Ni 1.46 2.09 -2.14; Ni -2.46 0.71 -2.14; Ni 2.46 -0.71 -2.14; Ni -0.49 1.40 -4.20; Ni 0.49 -1.40 -4.20; Al 0.96 -2.71 -2.11; Al -0.96 2.71 -2.11; Al -1.91 -0.67 -4.15; Al 1.91 0.68 -4.15; Al 1.91 0.67 -0.01; Al -1.91 -0.67 -0.01"}}, {"site_under_the_outermost_atoms_Å": 4.2, "the_guest_lies": "in the site", "formation_energy_eV": {"rev-vdW-DF2": 0.86, "RPBE": 0.88, "BEEF-vdW": 0.87, "r²SCAN+rVV10": 1.05, "range": "0.19 eV, 21% of their mean size", "signs": "agree"}, "in_rev-vdW-DF2": {"move_off_the_site_Å": 0.02, "height_over_the_clean_face's_outermost_atoms_Å": -4.15, "nearest_neighbours_Å": {"Ni": [2.56, 2.56, 2.56, 2.56, 2.56, 2.56, 2.57, 2.57], "Al": [2.87, 2.87, 2.87, 2.87, 2.88, 2.88]}, "bader_charge_e": 1.5, "largest_move_of_a_film_atom_Å": 0.09, "it_and_its_neighbours_Å": "Mg 0.00 0.00 -4.15; Ni 1.47 2.09 -4.14; Ni -1.47 -2.09 -4.14; Ni -0.50 1.41 -2.07; Ni 0.50 -1.41 -2.07; Ni 2.46 -0.70 -4.15; Ni -2.46 0.70 -4.15; Ni 0.49 -1.39 -6.24; Ni -0.49 1.39 -6.24; Al 1.91 0.67 -2.11; Al -1.91 -0.67 -2.11; Al 0.96 -2.71 -4.15; Al -0.96 2.71 -4.15; Al -1.91 -0.68 -6.19; Al 1.91 0.68 -6.19"}}], "run_times": ["rev-vdW-DF2 single points on a crystal at several volumes in VASP, 3 runs (1 to 2 atoms): 364 to 495 s each on 16 vCPUs (AMD EPYC).", "RPBE single points on a crystal at several volumes in VASP, 3 runs (1 to 2 atoms): 19 to 32 s each on 16 vCPUs (AMD EPYC).", "BEEF-vdW single points on a crystal at several volumes in VASP, 3 runs (1 to 2 atoms): 347 to 449 s each on 16 vCPUs (AMD EPYC).", "r²SCAN+rVV10 single points on a crystal at several volumes in VASP, 3 runs (1 to 2 atoms): 86 to 168 s each on 16 vCPUs (AMD EPYC).", "a search with the learned potential PET-MAD, 4 runs (72 atoms): 44 to 64 s each on 16 vCPUs (AMD EPYC).", "rev-vdW-DF2 relaxation of a slab in VASP, with the learned potential PET-MAD choosing the steps, 5 runs (72 atoms): 532 to 852 s each on 16 vCPUs (AMD EPYC, Intel Xeon).", "rev-vdW-DF2 single point on a slab in VASP, with Bader's charges by critic2, 4 runs (72 atoms): 406 to 453 s each on 16 vCPUs (Intel Xeon).", "RPBE, BEEF-vdW and r²SCAN+rVV10 single points on a slab in VASP, 4 runs (72 atoms): 2,386 to 3,625 s each on 16 vCPUs (AMD EPYC, Intel Xeon).", "rev-vdW-DF2 test for spin in VASP, 4 runs (72 atoms): 1,270 to 2,147 s each on 16 vCPUs (AMD EPYC, Intel Xeon)."]}